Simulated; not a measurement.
{"formula": "C3H6N14O2", "space_group": "P-1", "property": "electric field gradients and quadrupole couplings", "method": {"name": "r²SCAN+rVV10", "program": "dft", "known_error": "In our tests on 74 crystals, 83 quadrupole couplings of various elements lay typically 10% from the measured ones, and within 25% four times in five, though small ones can be far off."}, "notes": ["The gradients are for atoms at rest. Vzz is the tensor's principal value of largest size. A coupling is the size of eQVzz/h, for the isotope's tabulated quadrupole moment Q (Stone, IAEA, INDC(NDS)-0833, 2021). A site's number counts its element's sites in the structure's order.", "Our tests had no ²H, and no ¹⁴N in a molecule. Where water or a CH₃, NH₃ or NH₄ group turns, a measured coupling is an average, and can be far smaller.", "The remaining notes are on the crystal's structure and ground state.", "The gap in r²SCAN+rVV10 is typically 20 to 30% too narrow, by our tests."], "caution": "Some of these results are doubtful; see the notes after them.", "structure": {"cell": {"a": 7.453, "b": 8.441, "c": 8.401, "alpha": 85.29, "beta": 87.69, "gamma": 63.61}, "sites": [["C", "2i", -0.0084, 0.277, 0.1378], ["C", "2i", 0.3739, 0.155, 0.612], ["C", "2i", 0.4315, 0.2597, 0.4987], ["H", "2i", 0.0815, 0.7859, 0.4443], ["H", "2i", 0.0831, 0.0181, 0.1071], ["H", "2i", 0.1101, 0.4084, 0.2806], ["H", "2i", 0.2517, 0.0621, 0.21], ["H", "2i", 0.3148, 0.6573, 0.1362], ["H", "2i", 0.3612, 0.756, 0.9702], ["O", "2i", 0.0342, 0.2589, 0.5326], ["O", "2i", 0.2334, 0.835, 0.4155], ["N", "2i", 0.0004, 0.4135, 0.2023], ["N", "2i", 0.1191, 0.1096, 0.1485], ["N", "2i", 0.1615, 0.4335, 0.8419], ["N", "2i", 0.1809, 0.6464, 0.9459], ["N", "2i", 0.1897, 0.0456, 0.7427], ["N", "2i", 0.1924, 0.1567, 0.6219], ["N", "2i", 0.2527, 0.736, 0.0345], ["N", "2i", 0.2728, 0.4681, 0.929], ["N", "2i", 0.323, 0.3723, 0.3798], ["N", "2i", 0.3689, 0.9743, 0.8041], ["N", "2i", 0.3836, 0.6301, 0.6288], ["N", "2i", 0.3859, 0.7423, 0.5076], ["N", "2i", 0.4394, 0.437, 0.305], ["N", "2i", 0.4855, 0.0384, 0.7271]], "relaxed_in": "r²SCAN+rVV10", "starting_structure": "a calculated one from the Materials Cloud three-dimensional crystals database, as copied in the data set Massive Atomic Diversity"}, "values": {"sites": {"C1": {"Vzz_1e21_V_per_m2": 1.21, "asymmetry": 0.94}, "C2": {"Vzz_1e21_V_per_m2": 1.44, "asymmetry": 0.63}, "C3": {"Vzz_1e21_V_per_m2": 1.45, "asymmetry": 0.12}, "H1": {"Vzz_1e21_V_per_m2": 0.89, "asymmetry": 0.72, "isotope": "2H", "quadrupole_coupling_size_MHz": 0.061, "highest_NQR_line_MHz": 0.057}, "H2": {"Vzz_1e21_V_per_m2": 3.48, "asymmetry": 0.17, "isotope": "2H", "quadrupole_coupling_size_MHz": 0.24, "highest_NQR_line_MHz": 0.19}, "H3": {"Vzz_1e21_V_per_m2": 2.01, "asymmetry": 0.25, "isotope": "2H", "quadrupole_coupling_size_MHz": 0.139, "highest_NQR_line_MHz": 0.113}, "H4": {"Vzz_1e21_V_per_m2": 2.76, "asymmetry": 0.22, "isotope": "2H", "quadrupole_coupling_size_MHz": 0.191, "highest_NQR_line_MHz": 0.153}, "H5": {"Vzz_1e21_V_per_m2": 3.07, "asymmetry": 0.21, "isotope": "2H", "quadrupole_coupling_size_MHz": 0.212, "highest_NQR_line_MHz": 0.17}, "H6": {"Vzz_1e21_V_per_m2": 3.22, "asymmetry": 0.2, "isotope": "2H", "quadrupole_coupling_size_MHz": 0.222, "highest_NQR_line_MHz": 0.178}, "O1": {"Vzz_1e21_V_per_m2": 26.0, "asymmetry": 0.39, "isotope": "17O", "quadrupole_coupling_size_MHz": 16.1, "highest_NQR_line_MHz": 4.69}, "O2": {"Vzz_1e21_V_per_m2": 26.1, "asymmetry": 0.05, "isotope": "17O", "quadrupole_coupling_size_MHz": 16.2, "highest_NQR_line_MHz": 4.85}, "N1": {"Vzz_1e21_V_per_m2": 6.73, "asymmetry": 0.98, "isotope": "14N", "quadrupole_coupling_size_MHz": 3.32, "highest_NQR_line_MHz": 3.31}, "N2": {"Vzz_1e21_V_per_m2": -7.65, "asymmetry": 0.56, "Vzz_axis": "at 88° to the line to its nearest atom, an H", "isotope": "14N", "quadrupole_coupling_size_MHz": 3.78, "highest_NQR_line_MHz": 3.37}, "N3": {"Vzz_1e21_V_per_m2": -9.02, "asymmetry": 0.64, "Vzz_axis": "at 47° to its shortest bond (to N)", "isotope": "14N", "quadrupole_coupling_size_MHz": 4.46, "highest_NQR_line_MHz": 4.06}, "N4": {"Vzz_1e21_V_per_m2": -10.0, "asymmetry": 0.26, "Vzz_axis": "at 90° to its shortest bond (to C)", "isotope": "14N", "quadrupole_coupling_size_MHz": 4.95, "highest_NQR_line_MHz": 4.04}, "N5": {"Vzz_1e21_V_per_m2": -8.33, "asymmetry": 0.95, "Vzz_axis": "at 44° to its shortest bond (to N)", "isotope": "14N", "quadrupole_coupling_size_MHz": 4.12, "highest_NQR_line_MHz": 4.06}, "N6": {"Vzz_1e21_V_per_m2": -7.12, "asymmetry": 0.69, "Vzz_axis": "at 90° to its shortest bond (to N)", "isotope": "14N", "quadrupole_coupling_size_MHz": 3.52, "highest_NQR_line_MHz": 3.25}, "N7": {"Vzz_1e21_V_per_m2": -12.0, "asymmetry": 0.97, "isotope": "14N", "quadrupole_coupling_size_MHz": 5.93, "highest_NQR_line_MHz": 5.88}, "N8": {"Vzz_1e21_V_per_m2": -8.81, "asymmetry": 0.74, "Vzz_axis": "at 46° to its shortest bond (to N)", "isotope": "14N", "quadrupole_coupling_size_MHz": 4.35, "highest_NQR_line_MHz": 4.07}, "N9": {"Vzz_1e21_V_per_m2": -7.55, "asymmetry": 0.63, "Vzz_axis": "at 44° to its shortest bond (to C)", "isotope": "14N", "quadrupole_coupling_size_MHz": 3.73, "highest_NQR_line_MHz": 3.39}, "N10": {"Vzz_1e21_V_per_m2": -8.84, "asymmetry": 0.56, "Vzz_axis": "at 55° to its shortest bond (to N)", "isotope": "14N", "quadrupole_coupling_size_MHz": 4.37, "highest_NQR_line_MHz": 3.89}, "N11": {"Vzz_1e21_V_per_m2": 8.05, "asymmetry": 0.94, "Vzz_axis": "at 45° to its shortest bond (to N)", "isotope": "14N", "quadrupole_coupling_size_MHz": 3.98, "highest_NQR_line_MHz": 3.92}, "N12": {"Vzz_1e21_V_per_m2": -5.37, "asymmetry": 0.6, "Vzz_axis": "at 90° to its shortest bond (to O)", "isotope": "14N", "quadrupole_coupling_size_MHz": 2.65, "highest_NQR_line_MHz": 2.39}, "N13": {"Vzz_1e21_V_per_m2": -8.44, "asymmetry": 0.63, "Vzz_axis": "at 55° to its shortest bond (to N)", "isotope": "14N", "quadrupole_coupling_size_MHz": 4.17, "highest_NQR_line_MHz": 3.79}, "N14": {"Vzz_1e21_V_per_m2": -8.08, "asymmetry": 0.56, "Vzz_axis": "at 44° to its shortest bond (to C)", "isotope": "14N", "quadrupole_coupling_size_MHz": 3.99, "highest_NQR_line_MHz": 3.56}}}, "ground_state": {"method": "r²SCAN+rVV10", "program": "dft", "energy_above_hull_meV_per_atom": 469, "magnetic_order": "none"}, "notes_on_the_results": {"notes": ["By Löwdin's projections, N3's p orbital along the axis of Vzz holds 1.47 electrons, and the two across it 1.05 each on average; N4's p orbital along the axis of Vzz holds 1.52 electrons, and the two across it 1.09 each on average; N7's p orbital along the axis of Vzz holds 1.77 electrons, and the two across it 1.17 each on average. These counts move charge from anions to cations, so they compare only between sites with like neighbours, and to about 0.03 electron. In our tests such counts followed large changes of a gradient, but not always those of about 10%.", "Where the asymmetry is near 1, Vzz's sign and axis say little."]}, "run_times": {"this_property": ["r²SCAN+rVV10 single point with electric field gradients (50 atoms, 96 k-points): 27 s on 16 vCPUs (Intel Xeon).", "r²SCAN+rVV10 single point (50 atoms, 96 k-points): 48 s on 16 vCPUs (Intel Xeon).", "Together these used 20 vCPU-minutes."]}}